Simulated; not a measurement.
{"formula": "V5W2Cr", "space_group": "I4/mmm", "property": "magnetic moments under pressure", "method": {"name": "r²SCAN, from cells of slightly less and more volume with the shape and atoms relaxed, at 0 K", "program": "dft", "known_error": "In our tests of r²SCAN on three strongly magnetic metals, the net moment's fall with pressure was within 12% of the measured one in two of them, but three times too small in YFe₂, and in 29 crystals whose d ln m/d ln V was 1 or more, another meta-GGA found no magnetic order in half, and typically differed by a factor of two in the rest."}, "notes": ["The values leave out spin–orbit coupling.", "The remaining notes are on the crystal's structure and ground state.", "r²SCAN puts the magnetic metals Cr, Fe and Co too low in energy beside many of their compounds, so one that has been made can seem unstable, most of all where that element is among its competing phases.", "r²SCAN can give a metal moments that are too large, or that the real one lacks, and can choose the wrong order."], "structure": {"cell": {"a": 4.279, "c": 11.965}, "sites": [["V", "2a", 0, 0, 0], ["V", "8g", 0, 0.5, 0.121], ["W", "4e", 0, 0, 0.249], ["Cr", "2b", 0, 0, 0.5]], "relaxed_in": "r²SCAN", "starting_structure": "a calculated one from the Alexandria database"}, "values": {"log_moment_slope_with_log_volume": 15.1, "hydrostatic_bulk_modulus_GPa": 185}, "ground_state": {"method": "r²SCAN", "program": "dft", "energy_above_hull_meV_per_atom": 39, "magnetic_order": "antiferromagnetic"}, "notes_on_the_results": {"notes": ["With 2% less and more volume (steps of 0.02 in ln V), and the shape and atoms relaxed, in the same magnetic order, the pressure changes by +3.88 and −3.52 GPa, which is a bulk modulus of 185 GPa. Each 1% of volume changes a by 0.35% and c by 0.29%.", "The integral of the spin density's size, which is 0.44 μB per atom, changes by −33.82% when squeezed and by +26.72% when stretched, so d ln m/d ln V is 15.14."]}, "run_times": {"this_property": ["r²SCAN relaxation in a fixed cell, 6 runs (16 atoms, 384 k-points, spin-polarised, 3 steps): 20 to 62 s each on 16 vCPUs, summing to 4.9 min."]}}